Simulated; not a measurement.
{"material": "amorphous AlBO₃ on InGaAs₂", "family": "amorphous insulators on silicon, germanium and other cubic channels", "design": {"channel": "InGaAs2", "host": "Al", "guest": "B", "share": 0.5, "nitrogen": 0}, "what": "one periodic stack of amorphous AlBO₃ and InGaAs₂(001), with two interfaces", "formula": "Al35Ga24In24As40B35O117", "method": "A stack is periodic, with two abrupt interfaces on InGaAs₂(001), and has no native oxide, interlayer, hydrogen or fixed charge. Both of the channel's faces end in Ga and In. The insulator has just enough extra anions to take the electrons of the faces' cut bonds. The channel is an unstrained, ordered cell of eight atoms, and not a random alloy. The insulator was melted and quenched between the faces by the learned potential PET-MAD, with every mass set to 25 u, under restraints that keep the channel whole, its back bonds free of anions, the anions apart and the film unpolarised. Then r²SCAN relaxed it for up to about eight steps at one k-point, with the channel's inner planes held, and lined up the two sides by the potentials at their atoms. The insulator's edges are medians over 6 cells of the glass alone, which PET-MAD quenched and r²SCAN relaxed. They are from PBE0 with 1/ε∞ of exact exchange, in one snapshot of PET-MAD's zero-point and 300 K vibrations. The channel's edges are HSE06's at r²SCAN's lattice, with the valence edge raised as spin–orbit coupling raises r²SCAN's. The code is our DFT code, but for the channel's lattice and spin–orbit shift and the glass's ε∞, which are VASP's.", "check_against_measurements": {"summary": "This method failed its check, against internal photoemission from one group on 12 channels and photoemission from seven groups on silicon. Between channels, a change in the insulator's conduction edge over the channel's valence edge was 0.68 eV off (root mean square), where 0.5 was allowed and predicting no change gives 0.70. A change of insulator was 0.69 eV off for electrons, against 0.64, and 0.87 for holes, against 0.92. Without silica, both were about twice as far off as predicting no change. Against internal photoemission, the conduction edges of insulators other than silica lay 0.5 eV too low on silicon, on average, and 0.5 eV too high on germanium. Barriers for holes were 0.7 eV too high on average, and Al₂O₃'s and HfO₂'s on silicon 0.9 to 2.3 eV too high. Nine of the alloy channels weren't compared, SiGe among them. The channel's gap, which the barrier for electrons subtracts, is unchecked, as are the density, the permittivity and the bonds.", "properties": {}}, "caveats": ["The potential feels no long-range field, and it sets where the ions near the interface end up, and so the interface's dipole. Melting eight pairs again in r²SCAN moved their mean barriers by up to 0.7 eV, and the standard errors leave that out.", "A stack has a gap if r²SCAN gives it over 0.3 eV at its one k-point. The others are averaged in, and the mean is unsound if they are the majority.", "By our own rule, a cell is partly crystallised if its cations' strongest Bragg peak is over half a perfect crystal's. Glassy ones have 0.15 to 0.4 of it, and some lie between.", "The hybrid's gaps of these glasses can miss those of real films by about 2 eV either way. Silica's is 9.9 eV against a measured 8.9 (Afanas'ev and Stesmans, 2000)."], "against_photoemission": "This very pair wasn't compared. In the check's Al₂O₃ on InGaAs₂, the insulator's conduction edge over the channel's valence edge is 0.27 eV below one group's measured value, and the barrier for holes is 1.33 eV above what follows from that group's gap of the insulator. This design may miss by another amount.", "this_stack": {"electron_barrier_ev": 3.553, "hole_barrier_ev": 4.406, "r2scan_gap_at_one_k_point_ev": 1.385}, "mean_of_all_stacks": {"electron_barrier_ev": 4.162, "hole_barrier_ev": 3.797, "percent_with_a_gap": 100.0}, "partly_crystallised": false, "strongest_bragg_peak_of_the_cations": 0.192, "mean_atom_of_the_channel_faces": {"bonds_to_insulator_anions": 2.562, "bonds_to_insulator_cations": 0.125, "bonds_along_the_face": 0.0, "share_with_under_four_bonds": 0.0}, "largest_force_left_ev_angstrom": 0.078, "quench_ps": 14.1, "structure_from_learned_potential": {"lattice_angstrom": [[11.782, 0.0, 0.0], [0.0, 11.782, 0.0], [0.0, 0.0, 33.326]], "sites_fractional": [["Ga", 0.0205, 0.0286, 0.4425], ["In", 0.2445, 0.2381, 0.4328], ["Ga", 0.0033, 0.527, 0.4292], ["In", 0.2449, 0.7446, 0.4391], ["Ga", 0.56, 0.9821, 0.4537], ["In", 0.7095, 0.2404, 0.4413], ["Ga", 0.487, 0.5274, 0.4478], ["In", 0.7385, 0.7714, 0.4508], ["As", 0.1051, 0.3743, 0.3953], ["As", 0.3992, 0.1195, 0.3978], ["As", 0.1195, 0.8884, 0.398], ["As", 0.3794, 0.6249, 0.395], ["As", 0.5998, 0.3892, 0.3991], ["As", 0.8793, 0.1352, 0.4015], ["As", 0.6235, 0.8763, 0.3948], ["As", 0.8745, 0.6494, 0.3945], ["Ga", 0.9946, 0.2505, 0.3528], ["In", 0.2595, 0.0086, 0.353], ["Ga", 0.002, 0.7558, 0.3523], ["In", 0.2453, 0.4949, 0.3527], ["Ga", 0.4939, 0.2533, 0.3539], ["In", 0.7559, 0.0057, 0.3532], ["Ga", 0.4996, 0.752, 0.3531], ["In", 0.7509, 0.5015, 0.3546], ["As", 0.1151, 0.125, 0.3093], ["As", 0.385, 0.375, 0.3093], ["As", 0.1151, 0.625, 0.3093], ["As", 0.385, 0.875, 0.3093], ["As", 0.6151, 0.125, 0.3093], ["As", 0.885, 0.375, 0.3093], ["As", 0.6151, 0.625, 0.3093], ["As", 0.885, 0.875, 0.3093], ["Ga", 0.0, 0.0, 0.2651], ["In", 0.25, 0.25, 0.2651], ["Ga", 0.0, 0.5, 0.2651], ["In", 0.25, 0.75, 0.2651], ["Ga", 0.5, 0.0, 0.2651], ["In", 0.75, 0.25, 0.2651], ["Ga", 0.5, 0.5, 0.2651], ["In", 0.75, 0.75, 0.2651], ["As", 0.1151, 0.375, 0.221], ["As", 0.385, 0.125, 0.221], ["As", 0.1151, 0.875, 0.221], ["As", 0.385, 0.625, 0.221], ["As", 0.6151, 0.375, 0.221], ["As", 0.885, 0.125, 0.221], ["As", 0.6151, 0.875, 0.221], ["As", 0.885, 0.625, 0.221], ["Ga", 0.0, 0.25, 0.1768], ["In", 0.25, 0.0, 0.1768], ["Ga", 0.0, 0.75, 0.1768], ["In", 0.25, 0.5, 0.1768], ["Ga", 0.5, 0.25, 0.1768], ["In", 0.75, 0.0, 0.1768], ["Ga", 0.5, 0.75, 0.1768], ["In", 0.75, 0.5, 0.1768], ["As", 0.1151, 0.125, 0.1326], ["As", 0.385, 0.375, 0.1326], ["As", 0.1151, 0.625, 0.1326], ["As", 0.385, 0.875, 0.1326], ["As", 0.6151, 0.125, 0.1326], ["As", 0.885, 0.375, 0.1326], ["As", 0.6151, 0.625, 0.1326], ["As", 0.885, 0.875, 0.1326], ["Ga", 0.9996, 0.999, 0.0867], ["In", 0.257, 0.2466, 0.0887], ["Ga", 0.008, 0.4912, 0.0928], ["In", 0.2592, 0.7473, 0.0853], ["Ga", 0.4999, 0.9982, 0.0865], ["In", 0.7567, 0.2442, 0.0889], ["Ga", 0.4918, 0.5056, 0.0869], ["In", 0.7474, 0.7552, 0.0891], ["As", 0.125, 0.3792, 0.048], ["As", 0.384, 0.1253, 0.0395], ["As", 0.1174, 0.8725, 0.0418], ["As", 0.3876, 0.6263, 0.0353], ["As", 0.6134, 0.3724, 0.0482], ["As", 0.8987, 0.1364, 0.0418], ["As", 0.6272, 0.8855, 0.0422], ["As", 0.8849, 0.6131, 0.0563], ["Ga", 0.0094, 0.2813, 0.9962], ["In", 0.2175, 0.027, 0.9963], ["Ga", 0.9932, 0.724, 0.0099], ["In", 0.2119, 0.5192, 0.9945], ["Ga", 0.5305, 0.2373, 0.0022], ["In", 0.7472, 0.0326, 0.9997], ["Ga", 0.5226, 0.7585, 0.9958], ["In", 0.7593, 0.4905, 0.01], ["O", 0.325, 0.6577, 0.9293], ["B", 0.8058, 0.5298, 0.6933], ["B", 0.1522, 0.1495, 0.6383], ["Al", 0.7796, 0.2903, 0.696], ["O", 0.734, 0.6222, 0.8035], ["O", 0.1004, 0.8999, 0.5734], ["O", 0.9106, 0.4819, 0.4748], ["Al", 0.8307, 0.5418, 0.7759], ["O", 0.6444, 0.1583, 0.973], ["O", 0.9957, 0.1958, 0.7757], ["O", 0.1172, 0.6076, 0.4578], ["O", 0.1114, 0.0448, 0.9032], ["O", 0.6947, 0.9998, 0.6334], ["B", 0.0978, 0.1596, 0.9252], ["B", 0.7671, 0.5153, 0.5627], ["O", 0.3437, 0.3752, 0.4487], ["O", 0.8099, 0.9874, 0.9398], ["O", 0.8614, 0.9269, 0.606], ["O", 0.7983, 0.5952, 0.7279], ["B", 0.0332, 0.2073, 0.5906], ["O", 0.3691, 0.1739, 0.6034], ["B", 0.801, 0.0438, 0.9025], ["O", 0.1503, 0.6774, 0.895], ["B", 0.0595, 0.493, 0.7981], ["O", 0.9185, 0.6467, 0.867], ["B", 0.4432, 0.6393, 0.9304], ["O", 0.4043, 0.1957, 0.8218], ["O", 0.4468, 0.4703, 0.4968], ["O", 0.8608, 0.8964, 0.4665], ["Al", 0.9585, 0.8448, 0.5815], ["Al", 0.6225, 0.1623, 0.5232], ["O", 0.5104, 0.956, 0.926], ["O", 0.3974, 0.8051, 0.4845], ["O", 0.0295, 0.9568, 0.4953], ["O", 0.3088, 0.3263, 0.5167], ["O", 0.0861, 0.3963, 0.9571], ["Al", 0.2148, 0.6309, 0.7632], ["O", 0.9698, 0.7343, 0.6895], ["O", 0.8722, 0.4682, 0.5569], ["O", 0.5858, 0.7019, 0.7203], ["O", 0.4454, 0.6175, 0.796], ["Al", 0.122, 0.8548, 0.7935], ["B", 0.7408, 0.6626, 0.9574], ["Al", 0.5627, 0.326, 0.7591], ["B", 0.0464, 0.7322, 0.7231], ["Al", 0.4329, 0.4082, 0.9284], ["B", 0.7105, 0.606, 0.842], ["Al", 0.1963, 0.3415, 0.5484], ["O", 0.9504, 0.7248, 0.6172], ["B", 0.3607, 0.2212, 0.7806], ["Al", 0.6147, 0.2189, 0.9228], ["O", 0.305, 0.7595, 0.6657], ["O", 0.5476, 0.6695, 0.4649], ["Al", 0.2822, 0.6208, 0.6815], ["O", 0.0527, 0.6074, 0.9763], ["O", 0.8252, 0.5825, 0.9538], ["O", 0.2372, 0.7472, 0.7971], ["B", 0.4043, 0.0833, 0.8361], ["O", 0.7013, 0.1022, 0.8966], ["O", 0.8839, 0.8178, 0.9909], ["Al", 0.8026, 0.6805, 0.621], ["O", 0.0779, 0.2344, 0.6271], ["O", 0.375, 0.4476, 0.6184], ["O", 0.436, 0.2234, 0.6704], ["O", 0.9747, 0.8405, 0.9108], ["O", 0.1949, 0.4303, 0.5878], ["Al", 0.2907, 0.4458, 0.8478], ["O", 0.4969, 0.1412, 0.5478], ["Al", 0.572, 0.2794, 0.6611], ["B", 0.8543, 0.1754, 0.5519], ["O", 0.6746, 0.4523, 0.5492], ["O", 0.0569, 0.6066, 0.5277], ["O", 0.4939, 0.5395, 0.9307], ["O", 0.8952, 0.1918, 0.5146], ["O", 0.8694, 0.2889, 0.8488], ["B", 0.7672, 0.9137, 0.6295], ["O", 0.7116, 0.47, 0.4788], ["O", 0.1719, 0.5213, 0.797], ["B", 0.9719, 0.1719, 0.7337], ["O", 0.5668, 0.1977, 0.6102], ["Al", 0.0087, 0.9598, 0.879], ["B", 0.2575, 0.6444, 0.8963], ["B", 0.6749, 0.4081, 0.5119], ["O", 0.5044, 0.0219, 0.8314], ["O", 0.6419, 0.3245, 0.8847], ["O", 0.8698, 0.2014, 0.7205], ["O", 0.8894, 0.3856, 0.9831], ["O", 0.1364, 0.6581, 0.719], ["B", 0.6225, 0.7957, 0.7466], ["Al", 0.1437, 0.8887, 0.5219], ["B", 0.2328, 0.8184, 0.6445], ["O", 0.9451, 0.4669, 0.8985], ["O", 0.4349, 0.5669, 0.6723], ["O", 0.8042, 0.3954, 0.7859], ["Al", 0.3593, 0.702, 0.8263], ["O", 0.1686, 0.3975, 0.8749], ["O", 0.0345, 0.7963, 0.7557], ["O", 0.6055, 0.321, 0.812], ["B", 0.2592, 0.4727, 0.6183], ["O", 0.031, 0.2379, 0.905], ["O", 0.0632, 0.124, 0.7167], ["Al", 0.192, 0.3465, 0.9242], ["Al", 0.703, 0.1361, 0.6142], ["O", 0.6368, 0.6566, 0.8656], ["O", 0.8043, 0.6501, 0.4877], ["O", 0.5582, 0.8347, 0.7764], ["O", 0.5103, 0.7344, 0.9346], ["O", 0.3078, 0.5958, 0.8617], ["B", 0.4577, 0.4774, 0.6457], ["O", 0.162, 0.7566, 0.4989], ["O", 0.2111, 0.5369, 0.6475], ["O", 0.4172, 0.8771, 0.9845], ["B", 0.5127, 0.7701, 0.4799], ["Al", 0.5083, 0.283, 0.854], ["Al", 0.4812, 0.5945, 0.723], ["B", 0.4202, 0.9388, 0.9504], ["B", 0.8051, 0.5409, 0.4801], ["O", 0.7666, 0.602, 0.6631], ["O", 0.7414, 0.1459, 0.5597], ["B", 0.3658, 0.3896, 0.4887], ["O", 0.4408, 0.2473, 0.7547], ["O", 0.7504, 0.6175, 0.5798], ["O", 0.8817, 0.0321, 0.8746], ["O", 0.1143, 0.8017, 0.6459], ["Al", 0.8579, 0.8459, 0.9422], ["O", 0.9202, 0.8258, 0.5322], ["O", 0.6455, 0.0983, 0.4755], ["O", 0.1188, 0.0483, 0.6194], ["O", 0.8398, 0.4245, 0.6907], ["O", 0.3324, 0.6064, 0.7323], ["Al", 0.5393, 0.8747, 0.8249], ["B", 0.8807, 0.5436, 0.8763], ["O", 0.2472, 0.1662, 0.6593], ["O", 0.6511, 0.2977, 0.5029], ["Al", 0.0094, 0.3477, 0.8707], ["O", 0.0282, 0.3924, 0.8175], ["O", 0.6385, 0.2988, 0.715], ["Al", 0.1394, 0.1199, 0.763], ["O", 0.919, 0.1863, 0.5861], ["O", 0.514, 0.3066, 0.9523], ["B", 0.4749, 0.1712, 0.5863], ["Al", 0.7328, 0.3574, 0.8428], ["B", 0.3666, 0.9231, 0.4939], ["B", 0.0147, 0.7489, 0.6523], ["O", 0.2993, 0.4186, 0.9504], ["O", 0.4024, 0.3736, 0.8777], ["O", 0.262, 0.9047, 0.6183], ["O", 0.9784, 0.5571, 0.781], ["O", 0.1052, 0.2078, 0.5568], ["Al", 0.039, 0.2239, 0.5072], ["O", 0.2746, 0.9445, 0.5164], ["O", 0.5163, 0.4749, 0.7551], ["O", 0.3783, 0.4271, 0.8054], ["Al", 0.7342, 0.7236, 0.6981], ["O", 0.5959, 0.8505, 0.4869], ["O", 0.4227, 0.007, 0.4763], ["O", 0.5562, 0.4224, 0.6492], ["Al", 0.571, 0.0241, 0.8839], ["O", 0.7271, 0.2386, 0.6507], ["O", 0.4375, 0.7993, 0.851], ["O", 0.6615, 0.6511, 0.9867], ["O", 0.315, 0.9945, 0.9419], ["O", 0.7763, 0.5077, 0.8601], ["Al", 0.981, 0.4823, 0.5234], ["O", 0.0566, 0.8541, 0.8429], ["O", 0.314, 0.0387, 0.8543], ["O", 0.6375, 0.8913, 0.8665], ["Al", 0.0295, 0.7382, 0.8771], ["Al", 0.2626, 0.0688, 0.9005], ["O", 0.0785, 0.1469, 0.9684], ["O", 0.1549, 0.9914, 0.7847], ["B", 0.928, 0.8889, 0.4985], ["B", 0.3559, 0.1898, 0.6453], ["O", 0.747, 0.8033, 0.6468], ["O", 0.2254, 0.2005, 0.9213], ["O", 0.2494, 0.209, 0.7751], ["Al", 0.963, 0.4936, 0.9542], ["O", 0.5039, 0.1621, 0.8893], ["O", 0.7381, 0.7569, 0.9304], ["B", 0.4442, 0.5052, 0.788], ["B", 0.1072, 0.6531, 0.4963], ["O", 0.1016, 0.1572, 0.4659], ["Al", 0.6117, 0.7708, 0.8971], ["Al", 0.9164, 0.3038, 0.7985], ["O", 0.0755, 0.3697, 0.5142], ["B", 0.1651, 0.9537, 0.6047], ["O", 0.7254, 0.8309, 0.7339]]}, "structure_after_r2scan": {"lattice_angstrom": [[11.782, 0.0, 0.0], [0.0, 11.782, 0.0], [0.0, 0.0, 33.326]], "sites_fractional": [["Ga", 0.0281, 0.0191, 0.4426], ["In", 0.2493, 0.2359, 0.4336], ["Ga", 0.0133, 0.5159, 0.4274], ["In", 0.2518, 0.7376, 0.4366], ["Ga", 0.5833, 0.9619, 0.4584], ["In", 0.7133, 0.2282, 0.447], ["Ga", 0.4888, 0.5084, 0.4469], ["In", 0.7432, 0.7369, 0.4518], ["As", 0.1102, 0.3646, 0.3936], ["As", 0.403, 0.1148, 0.3999], ["As", 0.123, 0.8815, 0.3976], ["As", 0.3846, 0.6161, 0.3942], ["As", 0.604, 0.374, 0.401], ["As", 0.8819, 0.1297, 0.4039], ["As", 0.6313, 0.8624, 0.3968], ["As", 0.8802, 0.6387, 0.3951], ["Ga", 0.9918, 0.245, 0.3525], ["In", 0.2608, 0.0095, 0.3537], ["Ga", 0.0012, 0.7543, 0.3525], ["In", 0.2451, 0.4938, 0.3519], ["Ga", 0.4917, 0.2484, 0.3541], ["In", 0.7543, 0.0023, 0.3549], ["Ga", 0.4999, 0.7512, 0.3536], ["In", 0.748, 0.4967, 0.3553], ["As", 0.1151, 0.125, 0.3093], ["As", 0.385, 0.375, 0.3093], ["As", 0.1151, 0.625, 0.3093], ["As", 0.385, 0.875, 0.3093], ["As", 0.6151, 0.125, 0.3093], ["As", 0.885, 0.375, 0.3093], ["As", 0.6151, 0.625, 0.3093], ["As", 0.885, 0.875, 0.3093], ["Ga", 0.0, 0.0, 0.2651], ["In", 0.25, 0.25, 0.2651], ["Ga", 0.0, 0.5, 0.2651], ["In", 0.25, 0.75, 0.2651], ["Ga", 0.5, 0.0, 0.2651], ["In", 0.75, 0.25, 0.2651], ["Ga", 0.5, 0.5, 0.2651], ["In", 0.75, 0.75, 0.2651], ["As", 0.1151, 0.375, 0.221], ["As", 0.385, 0.125, 0.221], ["As", 0.1151, 0.875, 0.221], ["As", 0.385, 0.625, 0.221], ["As", 0.6151, 0.375, 0.221], ["As", 0.885, 0.125, 0.221], ["As", 0.6151, 0.875, 0.221], ["As", 0.885, 0.625, 0.221], ["Ga", 0.0, 0.25, 0.1768], ["In", 0.25, 0.0, 0.1768], ["Ga", 0.0, 0.75, 0.1768], ["In", 0.25, 0.5, 0.1768], ["Ga", 0.5, 0.25, 0.1768], ["In", 0.75, 0.0, 0.1768], ["Ga", 0.5, 0.75, 0.1768], ["In", 0.75, 0.5, 0.1768], ["As", 0.1151, 0.125, 0.1326], ["As", 0.385, 0.375, 0.1326], ["As", 0.1151, 0.625, 0.1326], ["As", 0.385, 0.875, 0.1326], ["As", 0.6151, 0.125, 0.1326], ["As", 0.885, 0.375, 0.1326], ["As", 0.6151, 0.625, 0.1326], ["As", 0.885, 0.875, 0.1326], ["Ga", 0.0005, 0.9958, 0.0869], ["In", 0.258, 0.2452, 0.0887], ["Ga", 0.0093, 0.4895, 0.0929], ["In", 0.2595, 0.7463, 0.0855], ["Ga", 0.4993, 0.9965, 0.0863], ["In", 0.757, 0.2432, 0.0891], ["Ga", 0.4924, 0.5034, 0.0874], ["In", 0.7484, 0.7545, 0.0892], ["As", 0.1203, 0.3718, 0.0479], ["As", 0.3797, 0.1187, 0.0394], ["As", 0.1139, 0.8655, 0.0421], ["As", 0.3844, 0.6188, 0.0359], ["As", 0.609, 0.3667, 0.0487], ["As", 0.8959, 0.1303, 0.0421], ["As", 0.6239, 0.8798, 0.042], ["As", 0.8815, 0.6069, 0.0568], ["Ga", 0.0025, 0.2719, 0.9962], ["In", 0.2108, 0.021, 0.9972], ["Ga", 0.9914, 0.7141, 0.01], ["In", 0.2085, 0.5113, 0.9954], ["Ga", 0.5242, 0.2314, 0.003], ["In", 0.7431, 0.0269, 0.0001], ["Ga", 0.516, 0.7509, 0.9973], ["In", 0.7554, 0.4833, 0.0109], ["O", 0.3191, 0.6514, 0.9294], ["B", 0.806, 0.5095, 0.6964], ["B", 0.1775, 0.1054, 0.64], ["Al", 0.7838, 0.2718, 0.706], ["O", 0.7336, 0.615, 0.8056], ["O", 0.1135, 0.8666, 0.5716], ["O", 0.932, 0.4624, 0.4737], ["Al", 0.827, 0.5285, 0.7792], ["O", 0.6397, 0.1532, 0.9741], ["O", 0.0019, 0.155, 0.7894], ["O", 0.1264, 0.5975, 0.4553], ["O", 0.1041, 0.0296, 0.9034], ["O", 0.7256, 0.9764, 0.6382], ["B", 0.0873, 0.1452, 0.9256], ["B", 0.784, 0.4962, 0.562], ["O", 0.3347, 0.3743, 0.4563], ["O", 0.807, 0.9797, 0.9404], ["O", 0.8718, 0.8855, 0.6027], ["O", 0.7975, 0.5785, 0.7299], ["B", 0.06, 0.1805, 0.5938], ["O", 0.3967, 0.1053, 0.6118], ["B", 0.7944, 0.0319, 0.9025], ["O", 0.1427, 0.661, 0.8954], ["B", 0.0519, 0.4673, 0.7999], ["O", 0.9105, 0.6324, 0.8691], ["B", 0.4369, 0.6309, 0.9306], ["O", 0.4001, 0.181, 0.8216], ["O", 0.4729, 0.4485, 0.4975], ["O", 0.8625, 0.8638, 0.4671], ["Al", 0.9723, 0.8048, 0.579], ["Al", 0.6403, 0.1264, 0.5301], ["O", 0.5061, 0.9485, 0.9287], ["O", 0.4053, 0.7974, 0.4826], ["O", 0.0323, 0.9357, 0.4942], ["O", 0.3356, 0.3141, 0.5248], ["O", 0.0766, 0.3802, 0.9569], ["Al", 0.212, 0.6017, 0.7663], ["O", 0.9767, 0.7056, 0.6895], ["O", 0.8892, 0.4511, 0.5549], ["O", 0.5843, 0.683, 0.7218], ["O", 0.4485, 0.6024, 0.7995], ["Al", 0.1203, 0.8282, 0.7944], ["B", 0.7398, 0.6533, 0.9583], ["Al", 0.5583, 0.3098, 0.7628], ["B", 0.0489, 0.7034, 0.7239], ["Al", 0.4237, 0.3984, 0.9282], ["B", 0.7061, 0.5959, 0.8437], ["Al", 0.2123, 0.3221, 0.5509], ["O", 0.9631, 0.6901, 0.6178], ["B", 0.3548, 0.2071, 0.781], ["Al", 0.6061, 0.2084, 0.924], ["O", 0.3117, 0.7238, 0.6676], ["O", 0.5459, 0.6533, 0.4635], ["Al", 0.2806, 0.5889, 0.6857], ["O", 0.0497, 0.5946, 0.9767], ["O", 0.8247, 0.5747, 0.9536], ["O", 0.2313, 0.719, 0.799], ["B", 0.397, 0.0693, 0.8367], ["O", 0.6943, 0.0905, 0.8972], ["O", 0.8831, 0.81, 0.9916], ["Al", 0.8131, 0.6532, 0.623], ["O", 0.1124, 0.1977, 0.63], ["O", 0.3667, 0.3956, 0.6288], ["O", 0.4601, 0.1505, 0.6792], ["O", 0.9699, 0.8282, 0.9111], ["O", 0.1953, 0.404, 0.5919], ["Al", 0.2775, 0.4303, 0.8472], ["O", 0.5301, 0.0741, 0.5584], ["Al", 0.5808, 0.2336, 0.6698], ["B", 0.8762, 0.1546, 0.5577], ["O", 0.6895, 0.4313, 0.5521], ["O", 0.0789, 0.5857, 0.5264], ["O", 0.4849, 0.5299, 0.9298], ["O", 0.9128, 0.1725, 0.5201], ["O", 0.8557, 0.2696, 0.8491], ["B", 0.7859, 0.8841, 0.6301], ["O", 0.75, 0.3917, 0.4847], ["O", 0.1669, 0.4919, 0.8], ["B", 0.9717, 0.1514, 0.7483], ["O", 0.5876, 0.1675, 0.617], ["Al", 0.002, 0.9454, 0.8784], ["B", 0.2507, 0.6307, 0.8972], ["B", 0.6831, 0.3671, 0.5188], ["O", 0.4965, 0.007, 0.8327], ["O", 0.6323, 0.3148, 0.8866], ["O", 0.8732, 0.215, 0.7439], ["O", 0.8826, 0.3775, 0.9843], ["O", 0.1373, 0.6264, 0.7212], ["B", 0.6226, 0.7784, 0.7483], ["Al", 0.1528, 0.8726, 0.5191], ["B", 0.2431, 0.7823, 0.6447], ["O", 0.9366, 0.4494, 0.8986], ["O", 0.4335, 0.5307, 0.6768], ["O", 0.7927, 0.3859, 0.79], ["Al", 0.3558, 0.6838, 0.8282], ["O", 0.1563, 0.3801, 0.8746], ["O", 0.0347, 0.7693, 0.7559], ["O", 0.5975, 0.3029, 0.8147], ["B", 0.2551, 0.4353, 0.6249], ["O", 0.0159, 0.2182, 0.9052], ["O", 0.0476, 0.1055, 0.7241], ["Al", 0.184, 0.3354, 0.9242], ["Al", 0.7274, 0.1139, 0.6207], ["O", 0.6316, 0.6465, 0.867], ["O", 0.7775, 0.5925, 0.4851], ["O", 0.5603, 0.8188, 0.7782], ["O", 0.5059, 0.7247, 0.9357], ["O", 0.3013, 0.5785, 0.8632], ["B", 0.4515, 0.4313, 0.6543], ["O", 0.1776, 0.7403, 0.4977], ["O", 0.2077, 0.5034, 0.6531], ["O", 0.4099, 0.8685, 0.986], ["B", 0.5179, 0.7541, 0.4796], ["Al", 0.4988, 0.2697, 0.8557], ["Al", 0.4813, 0.5737, 0.7257], ["B", 0.4143, 0.9311, 0.9523], ["B", 0.8165, 0.4901, 0.4802], ["O", 0.7672, 0.5761, 0.6647], ["O", 0.7641, 0.1265, 0.5666], ["B", 0.3815, 0.3769, 0.4942], ["O", 0.4312, 0.2424, 0.755], ["O", 0.7677, 0.5982, 0.5797], ["O", 0.8729, 0.0146, 0.874], ["O", 0.1239, 0.7716, 0.6467], ["Al", 0.8554, 0.8384, 0.9433], ["O", 0.9384, 0.7886, 0.5293], ["O", 0.6722, 0.0748, 0.4812], ["O", 0.1385, 0.0112, 0.6183], ["O", 0.8405, 0.4038, 0.6956], ["O", 0.3328, 0.5823, 0.7364], ["Al", 0.5325, 0.8599, 0.8264], ["B", 0.8727, 0.5287, 0.8778], ["O", 0.2668, 0.1077, 0.6649], ["O", 0.6309, 0.2663, 0.5145], ["Al", 0.9957, 0.3262, 0.8706], ["O", 0.0161, 0.3654, 0.8163], ["O", 0.6425, 0.2679, 0.7226], ["Al", 0.1388, 0.0913, 0.768], ["O", 0.9444, 0.1628, 0.5917], ["O", 0.5024, 0.2961, 0.9529], ["B", 0.5021, 0.1149, 0.5949], ["Al", 0.724, 0.3449, 0.8445], ["B", 0.3782, 0.9153, 0.4928], ["B", 0.0248, 0.7182, 0.6526], ["O", 0.2894, 0.4121, 0.9497], ["O", 0.3901, 0.3581, 0.8784], ["O", 0.2749, 0.8614, 0.6165], ["O", 0.9758, 0.5391, 0.7837], ["O", 0.1257, 0.1863, 0.5588], ["Al", 0.0544, 0.2044, 0.5097], ["O", 0.2786, 0.9382, 0.5112], ["O", 0.5205, 0.4595, 0.7589], ["O", 0.3742, 0.4146, 0.8068], ["Al", 0.7328, 0.7026, 0.6992], ["O", 0.6075, 0.8253, 0.4892], ["O", 0.4461, 0.9978, 0.4799], ["O", 0.5485, 0.3749, 0.6595], ["Al", 0.5639, 0.0121, 0.8853], ["O", 0.7443, 0.2038, 0.6618], ["O", 0.4263, 0.7886, 0.8513], ["O", 0.6606, 0.6403, 0.9873], ["O", 0.3097, 0.9869, 0.9431], ["O", 0.7671, 0.4954, 0.8619], ["Al", 0.0009, 0.4629, 0.5225], ["O", 0.0505, 0.8372, 0.8428], ["O", 0.3051, 0.0288, 0.8549], ["O", 0.629, 0.8786, 0.8682], ["Al", 0.0222, 0.7236, 0.8781], ["Al", 0.2546, 0.0574, 0.9013], ["O", 0.0718, 0.1332, 0.9689], ["O", 0.1674, 0.9585, 0.7827], ["B", 0.9359, 0.8594, 0.4971], ["B", 0.3795, 0.1227, 0.6531], ["O", 0.7599, 0.7769, 0.6487], ["O", 0.2145, 0.1892, 0.9212], ["O", 0.2445, 0.1881, 0.7754], ["Al", 0.958, 0.4816, 0.9544], ["O", 0.496, 0.1494, 0.8905], ["O", 0.7356, 0.7492, 0.9318], ["B", 0.4451, 0.4907, 0.7911], ["B", 0.123, 0.637, 0.4945], ["O", 0.1117, 0.1423, 0.467], ["Al", 0.6109, 0.759, 0.8994], ["Al", 0.8997, 0.2766, 0.7976], ["O", 0.0951, 0.3488, 0.5158], ["B", 0.1804, 0.915, 0.6029], ["O", 0.725, 0.812, 0.7344]]}, "definitions": "The barrier for holes is the channel's valence edge less the insulator's, and that for electrons is the insulator's conduction edge less the channel's. By our own rule, the glass's valence edge passes over one filled level for every 20 anions, which in oxides usually puts it 0.2 to 0.7 eV under the highest, and with nitrogen can put it further. Its conduction edge passes over up to as many empty levels that are spread over fewer than ten atoms.", "run_times": ["r²SCAN and HSE06 on the channel's crystal in our DFT code (8 atoms): 279 s on 16 vCPUs (AMD EPYC).", "melt, quench and vibrations of the glass with PET-MAD, 6 runs (130 atoms): 977 to 2,703 s each on 4 vCPUs (AMD EPYC, Intel Xeon).", "r²SCAN relaxation of the glass in our DFT code, 6 runs (130 atoms): 220 to 573 s each on 16 vCPUs (AMD EPYC, Intel Xeon).", "levels of the glass in our DFT code, once with HSE06 and twice with dielectric-dependent PBE0, 6 runs (130 atoms): 246 to 554 s each on 16 vCPUs (AMD EPYC, Intel Xeon).", "melt and quench of the insulator on the channel with PET-MAD, 10 runs (275 atoms): 902 to 1,653 s each on 16 vCPUs (AMD EPYC, Intel Xeon).", "r²SCAN relaxation of the stack in our DFT code, 10 runs (275 atoms): 171 to 714 s each on 16 vCPUs (AMD EPYC, Intel Xeon)."]}